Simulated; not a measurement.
{"formula": "(BIBr2)(BI3)", "space_group": "Pm", "property": "effective masses", "method": {"name": "r²SCAN+rVV10 without spin–orbit coupling or phonons, as the bare bands' conductivity masses, averaged over each edge's carriers at 300 K", "program": "The DFT code and BoltzTraP2 26.3.1", "known_error": "We have no test on crystals of molecules, whose masses depend strongly on the functional, and whose real carriers often hop as small polarons."}, "notes": ["A carrier's mass is the harmonic mean over directions.", "The distance to the next band is the least at one k-point, among the states within 0.1 eV of the edge.", "Spin–orbit coupling on its heavy atoms can change the masses markedly.", "Values are capped at 50 mₑ. A heavier mass is only rough, and the interpolation's noise can make it far too light.", "Coordinates of k are in the reciprocal axes of the conventional cell.", "The remaining notes are on the crystal's structure and ground state.", "In a crystal of molecules, the gap in r²SCAN+rVV10 was typically 35 to 45% narrower than by G₀W₀ in our tests.", "With spin–orbit coupling a gap in r²SCAN+rVV10 is usually too narrow, so it needn't be nearer the real one than the gap without."], "structure": {"cell": {"a": 6.841, "b": 7.053, "c": 6.881, "beta": 119.87}, "sites": [["B", "1a", 0, 0, 0], ["B", "1b", 0.3349, 0.5, 0.6722], ["I", "1a", -0.0156, 0, 0.685], ["I", "1a", 0.317, 0, 0.299], ["I", "1a", 0.6979, 0, 0.0149], ["I", "1b", 0.0155, 0.5, 0.3755], ["Br", "1b", 0.3524, 0.5, 0.9573], ["Br", "1b", 0.6031, 0.5, 0.6534]], "relaxed_in": "r²SCAN+rVV10", "starting_structure": "a calculated one from the Open Quantum Materials Database"}, "values": {"electron_mass_mₑ": 2.5, "electron_masses_by_direction_mₑ": {"at 6° from the normal to the bc plane": 1.7, "at 6° from c": 1.9, "along b": 12}, "electron_density_of_states_mass_mₑ": 3.4, "effective_density_of_conduction_states_at_300_K_per_cm3": 1.6e+20, "conduction_bottom_at": "near k = (0, 0.33, 0)", "distance_to_the_next_conduction_band_eV": 0.23, "hole_mass_mₑ": 1.8, "hole_masses_by_direction_mₑ": {"at 4° from a": 1.1, "at 4° from the normal to the ab plane": 1.4, "along b": "over 50"}, "hole_density_of_states_mass_mₑ": 4.7, "effective_density_of_valence_states_at_300_K_per_cm3": 2.5e+20, "valence_top_at": "near k = (0.65, 0, −0.32)", "distance_to_the_next_valence_band_eV": 0.29}, "ground_state": {"method": "r²SCAN+rVV10", "program": "dft", "energy_above_hull_meV_per_atom": 8, "magnetic_order": "none"}, "notes_on_the_results": {"notes": ["Holes, whose edge lies at a point near k = (0.65, 0, −0.32): 1.06 mₑ at 4° from a, 1.36 at 4° from the normal to the ab plane and 110 along b, with a harmonic mean of 1.77. Their density-of-states mass, with all bands and valleys, is 4.66 mₑ. At the edge's own wavevector, the next band lies 0.46 eV lower. Among the states within 0.1 eV of the edge, that vertical distance falls to about 0.29 eV."]}, "run_times": {"this_property": ["r²SCAN+rVV10 single point with band energies, 5 runs (8 atoms, 32 k-points): from 10 s (bands at 60 k-points) to 59 s (bands at 320 k-points) on 16 vCPUs (Intel Xeon), summing to 2.6 min.", "r²SCAN+rVV10 single point with band energies (8 atoms, 32 k-points, bands at 1 k-point): 12 s on 4 vCPUs (Intel Xeon).", "BoltzTraP2, band interpolation and Boltzmann transport (8 atoms, 5 bands, 576 irreducible k-points): 8 s on 4 vCPUs (Intel Xeon).", "Together these used 43 vCPU-minutes."]}}